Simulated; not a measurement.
{"formula": "Mg2ZnN2", "space_group": "I4/mmm", "property": "point defect", "of": {"defect": "interstitial H"}, "method": {"name": "DD-RSH-CAM supercell at one k-point, with the atoms held where r²SCAN left them after a search in PBEsol, and corrected for its size", "program": "VASP 6.6.1, with our DFT code for the band gap and the permittivities, and pydefect 0.10.1 for the correction", "known_error": "Hydrogen's levels were 0.13 eV from measured ones on average in eight semiconductors."}, "notes": ["Charges from +1 to −1 were calculated, in a supercell of 65 atoms whose images lie 10.0 Å apart. There, at one mean-value k-point, away from Γ, VASP relaxed ten defect structures with PBEsol, and then, with r²SCAN, the best at each charge that the defect held. A relaxation stops, often at its first step in the second functional, once it is predicted to gain under 4 meV more in the first or 8 meV in the second, and that gain is counted. One that runs out of steps may have up to 50 meV left. The size correction (after Kumagai and Oba) uses a static permittivity of 11.7 to 12.7 by axis.", "Only its likeliest places were calculated, so a lower one may have been missed. Only the nearest neighbours are listed, so longer bonds may be left out."], "values": {"host_band_gap_eV": 1.78, "stable_charges": [1, -1], "transition_levels": [{"charges": "+1/-1", "above_valence_band_eV": 1.31, "below_conduction_band_eV": 0.47}]}, "structure": {"cell": {"a": 3.128, "c": 12.132}, "sites": [["Mg", "4e", 0, 0, 0.3277], ["Zn", "2a", 0, 0, 0], ["N", "4e", 0, 0, 0.1504]], "relaxed_in": "r²SCAN", "starting_structure": "a calculated one, made by putting other elements into a structure from the Materials Project or the Crystallography Open Database and relaxing it with the learned potential PET-OMat"}, "ground_state": {"method": "r²SCAN", "program": "our DFT code", "energy_above_hull_meV_per_atom": 62, "magnetic_order": "none"}, "notes_on_the_results": {"notes": ["VASP then ran DD-RSH-CAM on two of the defect's structures and on the perfect cell, with the atoms held. Those are the states that were stable in r²SCAN or might become so, and the hybrid hasn't tested any other charge. The valence-band top is the perfect cell's highest level, moved by r²SCAN's step from its k-point to the true top, and the gap of 1.8 eV is DD-RSH-CAM's by our DFT code. DD-RSH-CAM's share of exact exchange falls from 100% at short range to 16% at long range, which is the inverse of the crystal's electronic permittivity, and is half way between at 0.4 Å.", "As the Fermi level rises through the gap, the defect's charge goes from +1 to −1. (+1/−1) lies 1.31 eV above the valence-band top and 0.47 eV below the conduction-band bottom. It takes more than one electron at once (negative U), and there the charge 0 lies 0.43 eV higher by a hydrogen-like estimate.", "Counting from the valence-band top, the study from r²SCAN's energies, in HSE06's gap of 1.3 eV, has (+1/−1) at 1.01 eV. That puts (+1/−1) 0.32 eV below HSE06's conduction-band bottom.", "At a charge of +1, it has 1 N at 1.05 Å. At a charge of −1, it has 2 Mg at 2.05 Å and 4 Zn at 2.10 to 2.13 Å.", "The remaining notes are on the crystal's structure and ground state.", "The crystal lies 62 meV per atom above another structure of this formula, one from our own calculations in space group I4/mmm too but with its atoms arranged differently.", "At its size, the gap in r²SCAN is typically 20 to 40% too narrow, by our tests, and can be under half the real one."]}, "run_times": {"this_property": ["Our DFT code, r²SCAN DFPT permittivity and Born charges with their ground state (5 atoms, 400 k-points, further k-points of its own for the field's response): 21 s on 4 vCPUs (AMD EPYC).", "Our DFT code, RPA@r²SCAN dielectric matrix at one q-point with its ground state (5 atoms, 9 k-points, 533 empty bands, 150 eV screening cutoff): 6 s on 4 vCPUs (Intel Xeon).", "Our DFT code, DD-RSH-CAM single point (5 atoms, 243 k-points): 16 s on 16 vCPUs (Intel Xeon).", "Our DFT code, DD-RSH-CAM's screened stand-in single point with band energies (5 atoms, 243 k-points, bands at 2 k-points): 18 s on 16 vCPUs (Intel Xeon).", "Our DFT code, r²SCAN single point (5 atoms, 144 k-points): 3 s on 4 vCPUs (Intel Xeon Platinum 8488C).", "Our DFT code, HSE06 single point with band energies (5 atoms, 243 k-points, bands at 2 k-points): 17 s on 16 vCPUs (Intel Xeon).", "Our DFT code, r²SCAN single point with band energies (5 atoms, 486 k-points, bands at 4 k-points): 3 s on 4 vCPUs (Intel Xeon 6975P-C).", "Our DFT code, r²SCAN DFPT Γ-point phonons, permittivity and Born charges with their ground state (5 atoms, 400 k-points, further k-points of its own for the field's response): 14 s on 16 vCPUs (AMD EPYC).", "pydefect, finite-size charge corrections, 12 runs: 1 to 3 s each on 4 vCPUs, summing to 24 s.", "Its runs, timed or not, include those on the perfect crystal, and the semilocal search for the defect's structures."]}}